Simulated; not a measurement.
{"formula": "LaCoN3", "space_group": "P-1", "property": "elastic stiffness", "method": {"name": "r²SCAN, from the stresses under strains of about 1% with the atoms relaxed, at 0 K", "program": "dft", "known_error": "In our tests of r²SCAN on semiconductors and insulators without moments, the bulk modulus was typically 6% from the measured one (167 crystals), and the shear modulus 4%, mostly too high (57). The strained cells have tetrahedra with Blöchl's correction."}, "notes": ["The constants are the independent ones, in Voigt's notation, with x along a and y in the plane of a and b.", "The first three moduli are a polycrystal's, as Hill's means of Reuss's and Voigt's bounds, and they give the sound speeds and the Debye temperature. The hydrostatic bulk modulus is a single crystal's, in the limit of zero pressure. The minimum conductivity is Cahill's estimate of what vibrations alone would carry in the same solid fully disordered, at high temperature, and isn't the crystal's.", "An elastically stable crystal can still have unstable vibrations.", "The remaining notes are on the crystal's structure and ground state.", "r²SCAN puts the magnetic metals Cr, Fe and Co too low in energy beside many of their compounds, so this crystal's energy above the hull may be too high."], "caution": "Some of these results are doubtful; see the notes after them.", "values": {"bulk_modulus_GPa": 73.5, "shear_modulus_GPa": 37.5, "young_modulus_GPa": 96.1, "poisson_ratio": 0.28, "elastically_stable": true, "elastic_constants_GPa": {"C11": 155, "C12": 56.1, "C13": 77.3, "C22": 177, "C23": 47.2, "C33": 107, "C44": 39.2, "C55": 60.5, "C66": 37.4, "C14": 3.7, "C15": -60.0, "C16": -1.2, "C24": -10.4, "C25": -2.2, "C26": -15.4, "C34": -0.6, "C35": -40.7, "C36": 7.1, "C45": 7.2, "C46": -1.4, "C56": -12.4}, "density_g_per_cm3": 5.84, "hydrostatic_bulk_modulus_GPa": 58.1, "bulk_modulus_bounds_GPa": [58.1, 88.9], "shear_modulus_bounds_GPa": [30.4, 44.6], "universal_anisotropy_index": 2.9, "bulk_over_shear_modulus": 1.96, "young_moduli_along_x_y_z_GPa": [65.0, 127, 59.8], "linear_compressibilities_along_x_y_z_per_TPa": [7.15, 1.43, 8.64], "longitudinal_sound_speed_km_per_s": 4.6, "transverse_sound_speed_km_per_s": 2.53, "mean_sound_speed_km_per_s": 2.82, "debye_temperature_K": 352, "minimum_lattice_thermal_conductivity_W_per_m_K": 0.94}, "structure": {"cell": {"a": 4.356, "b": 5.389, "c": 6.375, "alpha": 73.1, "beta": 75.31, "gamma": 76.19}, "sites": [["La", "2i", 0.2322, 0.3191, 0.2375], ["Co", "2i", 0.1637, 0.1007, 0.8487], ["N", "2i", 0.1659, 0.7422, 0.9506], ["N", "2i", 0.2565, 0.7438, 0.4241], ["N", "2i", 0.4812, 0.2127, 0.6702]], "relaxed_in": "r²SCAN", "starting_structure": "a calculated one from the Alexandria database"}, "ground_state": {"method": "r²SCAN", "program": "dft", "energy_above_hull_meV_per_atom": 38, "magnetic_order": "none"}, "notes_on_the_results": {"notes": ["The crystal is so anisotropic that its polycrystal's moduli are only a rough guide.", "The remaining notes are on the crystal's structure and ground state.", "The crystal's relaxation moved far from the starting structure.", "In r²SCAN, a gap as narrow as this crystal's is often half the real one, or less."]}, "run_times": {"this_property": ["r²SCAN relaxation in a fixed cell for the elastic constants, 13 runs (10 atoms, 2,288 k-points): from 43 s (8 steps) to 89 s (5 steps) on 16 vCPUs (AMD EPYC), summing to 14 min.", "r²SCAN single point for the elastic constants (10 atoms, 2,288 k-points): 39 s on 16 vCPUs (AMD EPYC).", "Together these used 4.0 vCPU-hours."]}}